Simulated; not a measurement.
{"formula": "ScMg8", "space_group": "I4/mmm", "property": "plasma frequency and Fermi velocity", "method": {"name": "r²SCAN", "program": "The DFT code and BoltzTraP2 26.3.1", "known_error": "In our tests on 28 metals, its plasma frequencies missed the measured ones by 13% in the median and were mostly too high, most of all in the magnets Fe and FeSn, at 1.7 and 2.6 times the measured."}, "notes": ["BoltzTraP2 interpolated the bands from 261 irreducible k-points. The sums over the Fermi surface are at 300 K, without spin–orbit coupling. The plasma frequency is Drude's, unscreened. All electrons are taken to have one mean free path λ, which isn't calculated. Correlations that make electrons heavier are left out."], "caution": "The crystal's structure or ground state is in some doubt; see the notes after the results.", "structure": {"cell": {"a": 9.393, "c": 4.642}, "sites": [["Sc", "2a", 0, 0, 0], ["Mg", "8h", 0.3323, 0.3323, 0], ["Mg", "8i", 0.3347, 0, 0]], "relaxed_in": "r²SCAN", "starting_structure": "a calculated one from the Alexandria database"}, "values": {"plasma_frequency_eV": 4.73, "rms_fermi_velocity_1e5_m_per_s": 6.34, "resistivity_times_mean_free_path_1e-16_ohm_m2": 15.3, "lowest_plasma_frequency_eV": 4.52, "highest_plasma_frequency_eV": 5.12, "resistivity_times_mean_free_path_along_best_axis_1e-16_ohm_m2": 12.7, "resistivity_times_mean_free_path_along_worst_axis_1e-16_ohm_m2": 17.1}, "ground_state": {"method": "r²SCAN", "program": "dft", "energy_above_hull_meV_per_atom": 10, "magnetic_order": "none"}, "notes_on_the_results": {"notes": ["The plasma frequency is 4.52 eV in the ab plane and 5.12 along c, with a root mean square of 4.73. On their own k-mesh, these sums have 0.49 states per eV and atom at the Fermi level.", "The resistivity times λ is 17.1 × 10⁻¹⁶ Ω m² in the ab plane and 12.7 along c, with a harmonic mean of 15.3.", "The remaining notes are on the crystal's structure and ground state.", "The crystal's relaxation moved far from the starting structure."]}, "run_times": {"this_property": ["r²SCAN single point with band energies (9 atoms, 320 k-points, bands at 46 k-points): 13 s on 4 vCPUs (AMD EPYC).", "r²SCAN single point with band energies, 4 runs (9 atoms, 320 k-points): from 7 s (bands at 110 k-points) to 11 s (bands at 320 k-points) on 16 vCPUs (AMD EPYC), summing to 35 s.", "BoltzTraP2, band interpolation and Boltzmann transport, 3 runs (9 atoms, 8 bands): from 7 s (46 irreducible k-points) to 14 s (261 irreducible k-points) on 4 vCPUs (AMD EPYC), summing to 30 s.", "Together these used 12 vCPU-minutes."]}}